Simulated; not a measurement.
{"formula": "Zr5CuIn3", "space_group": "P-62m", "property": "phonon-limited electrical resistivity", "method": {"name": "An attempt at harmonic phonons and their coupling to the electrons by linear response in r²SCAN, without spin–orbit coupling", "program": "dft", "known_error": "In our tests, several metals that have been made had an imaginary phonon in PBEsol, and of the 48 that didn't, three had one in r²SCAN."}, "notes": ["The run wasn't on the structure given, but on the one to which it relaxes again in r²SCAN without moments."], "caution": "The crystal's structure or ground state is in some doubt; see the notes after the results.", "structure": {"cell": {"a": 8.688, "c": 5.911}, "sites": [["Zr", "3f", 0.257, 0, 0], ["Zr", "3g", 0.7291, 0, 0.5], ["Zr", "4h", "1/3", "2/3", 0.249], ["Cu", "2e", 0, 0, 0.2776], ["In", "3f", 0.6139, 0, 0], ["In", "3g", 0.38, 0, 0.5]], "relaxed_in": "r²SCAN", "starting_structure": "a calculated one from the Materials Project"}, "values": {"resistivity_300K_microohm_cm": null}, "ground_state": {"method": "r²SCAN", "program": "dft", "energy_above_hull_meV_per_atom": 36, "magnetic_order": "antiferromagnetic"}, "notes_on_the_results": {"notes": ["No value is given. The ground state has moments, which a run in PBEsol didn't keep, and this calculation is of the crystal without them.", "In r²SCAN it has an imaginary harmonic phonon, of 6.3i meV at q = (0.5, 0, 0) in the reciprocal axes of the cell that is given. The crystal may distort, or be held by its atoms' own motion, or the functional may be wrong. In that phonon, Cu has 48% of the atoms' mean square displacement, Zr 39% and In 13%. That displacement is 100% in the plane of a and b. Of the mean square motion between Cu and its nearest neighbours (Zr and Cu), 5% is along the bonds and the rest across them.", "The remaining notes are on the crystal's structure and ground state.", "The crystal's relaxation began in space group P6_3/mcm with 18 atoms in the primitive cell, and didn't keep that symmetry.", "Only some starts reach its moments, and DFT often gives such a metal moments that the real one lacks, so this one's may not be real."]}, "run_times": {"this_property": ["r²SCAN single point (18 atoms, 36 k-points): 16 s on 4 vCPUs (Intel Xeon).", "r²SCAN single point (18 atoms, 324 k-points): 24 s on 16 vCPUs (Intel Xeon).", "r²SCAN relaxation (18 atoms, 175 k-points, 5 steps): 26 s on 16 vCPUs (Intel Xeon).", "r²SCAN DFPT electron–phonon coupling with its ground state, Boltzmann resistivity and Eliashberg equations, stopped early after an imaginary phonon (18 atoms, 6×6×6 k-mesh, 2×2×2 q-mesh): 12 min on 60 vCPUs (Intel Xeon).", "Together these used 12 vCPU-hours."]}}